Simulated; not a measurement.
{"formula": "Cs4ScNp3S8", "space_group": "R-3m", "property": "magnetic ground state among collinear orders", "method": {"name": "r²SCAN+rVV10", "program": "dft", "known_error": "On compounds of Ce, Yb and the actinides in our tests, it told rightly whether a magnet has a net moment or is an antiferromagnet in 29 of 41, and gave moments to 30 of 43 that have no magnetic order."}, "notes": ["The moments are spins alone, and a site's is that within a sphere whose radius is about 0.4 of its atom's shortest bond.", "A label such as S1 counts that element's sites, in the structure's order.", "The values with spin–orbit coupling rest on a further run, with no atom moved and the spins started along c. All the others leave it out. A small change in an actinide's spin doesn't show that the coupling matters little.", "A partly filled 5f shell has several states in r²SCAN, and a calculation can end in one that is up to 0.1 eV per atom above the lowest, with another gap and another ranking of the magnetic orders.", "The moments on neptunium are the spins alone, without the orbital moment, which opposes the spin and is usually as large or larger. The real moments on neptunium, and their order, may be quite different, or they may vanish.", "r²SCAN puts the filled 5f levels of neptunium too high and the empty ones too low, so the real gap may be much wider than r²SCAN's.", "With spin–orbit coupling a gap in r²SCAN+rVV10 is usually too narrow, so it needn't be nearer the real one than the gap without."], "caution": "Some of these results are doubtful; see the notes after them.", "values": {"magnetic_order": "ferromagnetic", "kind_of_order_is_decided_in_this_method": false, "net_moment_μB_per_formula_unit": 12.0, "magnetisation_T": 0.3, "site_moments_μB": {"Sc": 0.06, "Np": 3.63, "S1": -0.05}, "with_spin_orbit": {"sizes_of_spin_moments_μB": {"Np": 3.48}, "net_spin_moment_μB_per_formula_unit": 11.62}, "without_it_on_the_same_k_points": {"sizes_of_spin_moments_μB": {"Np": 3.63}, "net_spin_moment_μB_per_formula_unit": 12.0}}, "structure": {"cell": {"a": 8.208, "c": 23.984}, "sites": [["Cs", "3a", 0, 0, 0], ["Cs", "9e", 0.5, 0, 0], ["Sc", "3b", 0, 0, 0.5], ["Np", "9d", 0.5, 0, 0.5], ["S", "6c", 0, 0, 0.229], ["S", "18h", 0.1583, 0.8417, 0.5601]], "relaxed_in": "r²SCAN+rVV10", "starting_structure": "a calculated one from the Alexandria database"}, "ground_state": {"method": "r²SCAN+rVV10", "program": "dft", "energy_above_hull_meV_per_atom": 13}, "notes_on_the_results": {"notes": ["By their coarse meshes of k-points, the list's energies can be several meV off.", "The magnetic order is undecided, since the lowest states are too close to rank with confidence. One of them has opposed spins and no net moment, and the values are for another.", "This is the lowest state found from six collinear starts. The list's distances and energies, per Np, are from rougher runs with fewer k-points, on the structure relaxed from parallel spins. With the full k-points, and relaxed only where that promised a gain, the best other state lies 0.1 meV per Np higher. The gap depends on the order: in r²SCAN+rVV10 and on the same k-points, another state, with opposed spins and no net moment, has a gap that is 0.12 eV wider. The list leaves out further states, from +26 up."]}}